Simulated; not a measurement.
{"formula": "ZnAmCl4", "space_group": "I4_1/a", "property": "effective masses", "method": {"name": "r²SCAN+rVV10 without spin–orbit coupling or phonons, as the bare bands' conductivity masses, averaged over each edge's carriers at 300 K", "program": "The DFT code and BoltzTraP2 26.3.1"}, "notes": ["A carrier's mass is the harmonic mean over directions.", "The distance to the next band is the least at one k-point, among the states within 0.1 eV of the edge.", "The moments are held in their order, which a real crystal may have lost at 300 K. Another order, even of nearly the same energy, can halve or double a heavy mass.", "Values are capped at 50 mₑ. A heavier mass is only rough, and the interpolation's noise can make it far too light.", "In reality an actinide's 5f bands are much changed by spin–orbit coupling and by correlation, which are left out, so the figures for any edge that is made of them are only a rough guide.", "Coordinates of k are in the reciprocal axes of the conventional cell.", "The remaining notes are on the crystal's structure and ground state.", "Nearly all the compounds of Am from which the hull is built are copies of like elements' compounds, so a missing competing phase is likelier than usual.", "In our tests against measurement, r²SCAN bound trivalent americium too weakly, by about 0.8 eV for each Am atom, and tetravalent by 0.4. So it can make americium divalent where it really isn't.", "r²SCAN puts the filled 5f levels of americium too high and the empty ones too low, so the real gap may be much wider than r²SCAN's, as it was by 1.5 to 2 eV in our tests of three dioxides.", "With spin–orbit coupling a gap in r²SCAN+rVV10 is usually too narrow, so it needn't be nearer the real one than the gap without.", "r²SCAN+rVV10 can choose the wrong magnetic order, or give one to a crystal that really has none."], "caution": "Some of these results are doubtful; see the notes after them.", "structure": {"origin_choice": 2, "cell": {"a": 6.443, "c": 14.106}, "sites": [["Zn", "4a", 0, 0.25, 0.125], ["Am", "4b", 0, 0.25, 0.625], ["Cl", "16f", 0.1593, 0.0095, 0.7924]], "relaxed_in": "r²SCAN+rVV10", "starting_structure": "a guess, made by putting other elements into another crystal's structure, with its cell estimated from like compounds, by learned potentials and a fit to DFT's volumes"}, "values": {"electron_mass_mₑ": 0.39, "electron_masses_by_direction_mₑ": {"in the ab plane": 0.37, "along c": 0.44}, "electron_density_of_states_mass_mₑ": 0.38, "effective_density_of_conduction_states_at_300_K_per_cm3": 5.9e+18, "conduction_bottom_at": "Γ", "distance_to_the_next_conduction_band_of_its_spin_eV": 1.19, "hole_mass_mₑ": "over 50", "hole_masses_by_direction_mₑ": {"in the ab plane": "over 50", "along c": "over 50"}, "hole_density_of_states_mass_mₑ": 35, "effective_density_of_valence_states_at_300_K_per_cm3": 5.2e+21, "valence_top_at": "zone-boundary point k = (0.5, 0, 0.5)", "distance_to_the_next_valence_band_of_its_spin_eV": 0.0}, "ground_state": {"method": "r²SCAN+rVV10", "program": "dft", "energy_above_hull_meV_per_atom": 22, "magnetic_order": "antiferromagnetic", "kind_of_order_is_decided_in_this_method": false}, "notes_on_the_results": {"notes": ["Spin–orbit coupling, which is left out, takes much of r²SCAN+rVV10's gap, so the real masses may be far from these, and even several times lighter.", "Holes, whose edge lies at the zone-boundary point k = (0.5, 0, 0.5): 69 mₑ in the ab plane and 300 along c, with a harmonic mean of 93. Their density-of-states mass, with all bands and valleys, is 35.2 mₑ. At the edge's own wavevector, the next band of its spin lies 0.07 eV lower. Among the states within 0.1 eV of the edge, that vertical distance falls to zero.", "The gap of these bands, 1.18 eV, is well under HSE06's, 2.46, so their edges may be other states than the real ones, or have other shapes.", "The remaining notes are on the crystal's structure and ground state.", "The magnetic order is undecided, since the lowest states are too close to rank with confidence.", "The gap depends on the order: in r²SCAN+rVV10 and on the same k-points, another state, with a net moment of 7.0 μB per formula unit, has a gap that is 0.15 eV narrower."], "on_the_method": {"known_error": "We have no test on magnets or on bands as narrow as its holes', whose masses depend strongly on the functional, and whose real carriers often hop as small polarons."}}, "run_times": {"this_property": ["r²SCAN+rVV10 single point with band energies, 6 runs (12 atoms, 128 k-points, spin-polarised): from 52 s (bands at 34 k-points) to 2.6 min (bands at 320 k-points) on 16 vCPUs, summing to 8.1 min.", "BoltzTraP2, band interpolation and Boltzmann transport (12 atoms, 16 bands, 295 irreducible k-points): 18 s on 4 vCPUs (Intel Xeon).", "Together these used 2.2 vCPU-hours."]}}